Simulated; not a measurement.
{"formula": "K3Y2PuSe6", "space_group": "C2/m", "property": "relaxed structure and formation energy", "method": {"name": "r²SCAN+rVV10", "program": "dft", "known_error": "On compounds of Pa to Cm in our tests, with or without rVV10, it missed over 50 measured formation enthalpies by 0.07 to 0.08 eV per atom and 147 volumes by 2.2% on average."}, "notes": ["A learned potential took the relaxation's first steps, and DFT finished it. No distortion of lower symmetry was looked for, except any that an order of spins or orbitals brings, so the crystal may be unstable against one.", "The values with spin–orbit coupling rest on a further run, with no atom moved and the spins started along c. All the others leave it out. With Pa to Cm we haven't tested the coupling's effect on the formation energy against measurement, and it can differ much between functionals and between programs.", "The hull is built from a list of measured and predicted phases of these elements, in the same method. Most of those were relaxed by a learned potential and then loosely by DFT, which in a few left the potential's cell as it was.", "In our tests the cohesive energies of 22 transition metals missed by 0.4 eV per atom on average, and a compound carries its elements' errors in proportion.", "In our tests the cohesive energies of Th to Cm missed by up to 1 eV per atom.", "The density takes Pu's mass number as 244.", "A label such as K1 counts that element's sites, in the structure's order.", "The formation energy is relative to bcc K, hcp Y (ferromagnetic in r²SCAN+rVV10, unlike the real metal; the moments lower that metal by about 40 meV per Y atom), distorted δ-Pu (not its usual form, antiferromagnetic in r²SCAN+rVV10, unlike the real metal) and trigonal Se.", "Our list of phases has no other structure of this formula, so none was compared.", "A partly filled 5f shell has several states in r²SCAN, and a calculation can end in one that is up to 0.1 eV per atom above the lowest, with another gap and another ranking of the magnetic orders.", "The moments on plutonium are the spins alone, without the orbital moment, which opposes the spin and is usually as large or larger. The real moments on plutonium, and their order, may be quite different, or they may vanish. With five 5f electrons plutonium's real moment is about 1 μB at most, and with six it is zero, so a larger spin here doesn't mean a larger real moment.", "Plutonium has no stable isotope, so this crystal is radioactive.", "With spin–orbit coupling a gap in r²SCAN+rVV10 is usually too narrow, so it needn't be nearer the real one than the gap without.", "r²SCAN+rVV10 can choose the wrong magnetic order, or give one to a crystal that really has none."], "caution": "Some of these results are doubtful; see the notes after them.", "values": {"formation_energy_eV_per_atom": -1.984, "energy_above_hull_meV_per_atom": 1, "cohesive_energy_eV_per_atom": 4.6, "band_gap_eV": 0.99, "gap_is_direct": true, "least_direct_gap_eV": 0.99, "density_g_per_cm3": 4.83, "volume_Å3_per_atom": 29.05, "magnetic_order": "ferromagnetic", "kind_of_order_is_decided_in_this_method": false, "net_moment_μB_per_formula_unit": 5.0, "formation_energy_with_spin_orbit_eV_per_atom": -1.976, "band_gap_with_spin_orbit_eV": 0.86, "dimensions_of_bonding": 3, "is_polar": false, "nearest_neighbours_Å": {"Y–Se": 2.88, "Pu–Se": 2.93, "K–Se": 3.25}, "neighbours": {"K1": "6 Se (2 at 3.25 and 4 at 3.29 Å) [KSe₆ octahedron, angles 80 to 100°]", "K2": "6 Se (2 at 3.26, 2 at 3.29 and 2 at 3.30 Å) [KSe₆ octahedron, angles 79 to 101°]", "Y": "6 Se (4 at 2.88 and 2 at 2.89 Å) [YSe₆ octahedron, angles 86 to 93°]", "Pu": "6 Se (4 at 2.93 and 2 at 2.94 Å) [PuSe₆ octahedron, angles 86 to 94°]", "Se1": "2 Y at 2.88 Å, 1 Pu at 2.94 Å and 3 K (1 at 3.25 and 2 at 3.29 Å)", "Se2": "2 Y at 2.88 and 2.89 Å, 1 Pu at 2.93 Å and 3 K (1 at 3.26, 1 at 3.29 and 1 at 3.30 Å)"}, "lowest_mixture_of_other_formulas": [{"formula": "KYSe2", "space_group": "R-3m", "share_of_atoms": 0.667, "formation_energy_eV_per_atom": -2.06, "structure_is_by_analogy": true}, {"formula": "KPuSe2", "space_group": "R-3m", "share_of_atoms": 0.333, "formation_energy_eV_per_atom": -1.837, "structure_is_from": "Alexandria"}], "energy_above_that_mixture_meV_per_atom": 1}, "structure": {"cell": {"a": 7.321, "b": 12.634, "c": 7.922, "beta": 107.92}, "sites": [["K", "2a", 0, 0, 0], ["K", "4g", 0, 0.3342, 0], ["Y", "4h", 0, 0.1667, 0.5], ["Pu", "2d", 0, 0.5, 0.5], ["Se", "4i", 0.2306, 0, 0.7087], ["Se", "8j", 0.239, 0.3309, 0.7087]], "relaxed_in": "r²SCAN+rVV10", "before_relaxation": {"source": "a calculated one from the Alexandria database", "space_group": "C2/m", "cell": {"a": 7.362, "b": 12.751, "c": 8.045, "beta": 107.76}, "sites": [["K", "2a", 0, 0, 0], ["K", "4g", 0, 0.3336, 0], ["Y", "4h", 0, 0.1666, 0.5], ["Pu", "2d", 0, 0.5, 0.5], ["Se", "4i", 0.2316, 0, 0.7056], ["Se", "8j", 0.237, 0.3315, 0.7054]]}}, "notes_on_the_results": {"notes": ["Through its 6 Se, Y shares edges with 3 Y and 3 Pu. Through its 6 Se, Pu shares edges with 6 Y. That count leaves out K.", "The magnetic order is undecided, since the lowest states are too close to rank with confidence. The spins lie 7.3 Å or more apart and hardly couple, so they would be paramagnetic at all but the lowest temperatures.", "The band gap is direct, at the zone-boundary point k = (0.5, 0.5, 0). Both edges of the gap belong to the majority spin. The conduction bands are as low at a point near k = (0.36, 0.5, −0.17), to within 0.01 eV. r²SCAN puts the filled 5f levels of plutonium too high and the empty ones too low, so the real gap may be much wider than r²SCAN's. Here k is in the reciprocal axes of the conventional cell."]}, "run_times": {"relaxation_and_ground_state": ["The learned potential PET-OMat, first guess at the structure, which DFT may not use (12 atoms): 9 s on 4 vCPUs (AMD EPYC).", "r²SCAN+rVV10 single point (12 atoms, 24 k-points, spin-polarised): 2.1 min on 4 vCPUs (Intel Xeon).", "r²SCAN+rVV10 single point, 10 runs (spin-polarised): from 40 s (12 atoms, 4×4×4 k-mesh, light settings) to 2.1 min (24 atoms, 32 k-points, light settings) on 16 vCPUs (Intel Xeon), summing to 13 min.", "r²SCAN+rVV10 single point (24 atoms, 90 k-points, spin-polarised): 40 min on 32 vCPUs (Intel Xeon).", "r²SCAN+rVV10 relaxation (12 atoms, 63 k-points, spin-polarised, 6 steps): 2.6 min on 16 vCPUs (Intel Xeon).", "r²SCAN+rVV10 relaxation (24 atoms, 32 k-points, spin-polarised, 4 steps): 32 min on 32 vCPUs (Intel Xeon).", "r²SCAN+rVV10 relaxation, with its SCF unconverged (24 atoms, 32 k-points, spin-polarised): 10 min on 16 vCPUs (Intel Xeon).", "r²SCAN+rVV10 single point, with its SCF unconverged (24 atoms, 90 k-points, spin-polarised): 27 min on 16 vCPUs (Intel Xeon).", "r²SCAN+rVV10 single point with band energies, 3 runs (12 atoms, spin-polarised): from 50 s (32 k-points, bands at 16 k-points) to 3.3 min (180 k-points, bands at 136 k-points) on 16 vCPUs (Intel Xeon), summing to 6.8 min.", "r²SCAN+rVV10+SOC single point with band energies, 2 runs (12 atoms, 32 k-points): 5.0 min (bands at 16 k-points) and 19 min (with a search for the band edges over many further k-points) on 16 vCPUs (Intel Xeon).", "Together these used 61 vCPU-hours."]}}